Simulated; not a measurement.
{"material": "amorphous SiO₂", "defect": "P in place of O", "method": "These results are calculated by density functional theory, in the hybrid HSE06 unless a key names another functional. The film is modelled by 6 periodic cells, with no surface, which were chosen from 12 for a low energy, a wide gap and few dangling bonds. First the learned potential PET-MAD-S 1.6 quenched them from the melt at about 80 K/ps, with springs to keep hot anions from pairing. r²SCAN then aged each by keeping whichever of over 100 local disturbances lowered it, and r²SCAN+rVV10 relaxed it to zero stress. Plain r²SCAN then relaxed its atoms once more. Each site is a random O atom of a cell. The film only relaxes about the defect, and isn't melted or annealed with it, so an impurity that was there during growth may be bonded otherwise. Our plane-wave PAW DFT code relaxed each charge at fixed volume and spin, first in r²SCAN (500 eV) from distorted starts and from the neighbouring charges' structures, and then in HSE06 (450 eV) from the best of those, at the k-point (¼, ¼, ¼), with Γ too for the band edges. Spin–orbit coupling and zero-point motion are left out. Charged cells have Kumagai and Oba's correction, and vertical levels that of Gake et al., both in our own code, with the film's dielectric constants from perturbation theory in r²SCAN, at Γ in one to three of its cells.", "known_error": "In our tests, mostly on vacancies, H and main-group guests in oxides and nitrides, a site's thermodynamic level in HSE06 moved by 0.05 eV in VASP at the same structures (root mean square), by 0.2 in a cell four times as large, and by 0.2 with 60% more starts, which moved a mean of six sites by 0.1. Most hardly moved, and a few by 1 eV or more. Those starts moved HSE06's vertical levels by 0.4 eV, and formation energies in both HSE06 and r²SCAN by 0.2, apart from two sites in Si₃N₄. Where we compared them, HSE06's gaps of such cells lay from about 1.5 eV under measured ones (SiO₂ and AlN) to about 1 over (Nb₂O₅), so whether a level near an edge is in a real film's gap isn't settled.", "check_against_measurements": "In HSE06, eleven vertical levels in amorphous oxides were 0.9 eV from measured absorption, photoemission and detrapping energies (root mean square), which misses our bar of 0.6, though an absorption also has the attraction that these leave out. The error in a change was 1.2 eV, against 2.1 for predicting none. HSE06's thermodynamic levels in two silicate glasses failed against redox potentials in melts: under 80% of pairs were in order, and changes were worse than predicting none. A melt compensates each charge and these cells don't, and the errors follow the defect's charge, by about 1 eV for each unit.", "warnings": ["Some of these results are doubtful; see the notes after them."], "definitions": "A level is the Fermi level at which two relaxed charges are equal in energy, whatever barrier lies between them. A vertical level keeps the atoms of its first charge, and has no attraction between electron and hole. Each method's edges are its own highest filled and lowest empty levels of the same cell with nothing added. They can be tail states, and they and the film's own traps can lie on the miscoordinated atoms that a fast quench leaves. U is the level at which a charge gains an electron less that at which it loses one. It is given only at sites where every carrier is on or beside the defect, so its mean needn't be the difference of the mean levels. A carrier counts as spread if under about half of it lies in a sphere of 15 atoms' volume. So small a cell can't hold a shallow, hydrogen-like state. A state with no unpaired electron is spin-restricted. Each method has its own state of each charge, which is the lowest that it found, except that one with a spread carrier has to be 0.7 eV lower to count, and one with a carrier trapped elsewhere 0.5 eV. Charges that weren't tried can be lower, as the film itself can trap further carriers. A bond is any contact within 0.45 Å of the covalent radii's sum that no third atom bridges at over 80°. Formation energies have the Fermi level at the method's own valence edge, and exchange atoms with black P and O₂ molecules. They leave out what the glass itself gained, where undoing the defect shows a gain. An atom's spin or share is that in its Voronoi cell.", "charges_tried": ["+1", "0", "−1"], "site": "4 of 6", "place_angstrom": [5.39, 0.44, 1.81], "bonds_of_the_O_that_was_there_in_r2scan": "Si at 1.61, Si at 1.63 Å", "the_host_cells_atoms_by_number_of_bonds_in_r2scan": {"O": {"2": 72}, "Si": {"4": 36}}, "structure_before_relaxing_made_from_the_r2scan_host": {"lattice_angstrom": [[11.41, 0.223, 0.147], [0.223, 12.046, -0.093], [0.147, -0.094, 12.041]], "positions_angstrom": {"O1": [6.45, 6.72, 9.76], "O2": [2.23, 5.91, 9.3], "O3": [4.02, 2.93, 5.45], "O4": [10.4, 8.56, 7.47], "O5": [5.74, 7.65, 3.22], "O6": [7.11, 5.96, 4.76], "O7": [0.32, 7.21, 5.34], "O8": [8.82, 6.35, 10.98], "O9": [1.37, 2.46, 5.57], "O10": [2.19, 7.84, 0.59], "O11": [10.82, 7.59, 9.81], "O12": [8.54, 3.82, 3.38], "O13": [9.56, 9.75, 0.67], "O14": [0.62, 6.13, 2.06], "O15": [2.11, 3.49, 10.1], "O16": [2.99, 0.72, 0.73], "O17": [9.32, 1.79, 11.4], "O18": [7.53, 3.39, 10.34], "O19": [2.1, 5.39, -0.1], "O20": [8.38, 8.29, 9.2], "O21": [4.98, 0.57, 4.84], "O22": [0.73, 9.84, 1.33], "O23": [10.17, 10.09, 9.67], "O24": [11.16, 5.97, 7.54], "O25": [3.62, 11.52, 2.97], "O26": [10.0, 3.88, 6.52], "O27": [7.49, 8.54, 4.92], "O28": [10.43, 8.42, 2.69], "O29": [8.2, 3.86, 0.78], "O30": [3.13, 5.92, 2.19], "O31": [2.86, -0.24, 10.22], "O32": [2.95, 11.1, 7.57], "O33": [11.42, 5.29, 10.76], "O34": [10.65, 7.32, 0.34], "O35": [8.27, 2.16, 5.46], "O36": [7.47, 8.48, 11.68], "O37": [3.11, 10.21, 0.08], "O38": [9.35, 5.94, 2.15], "O39": [6.85, 1.59, 12.06], "O40": [8.44, 2.44, 8.03], "O41": [0.8, 11.22, 8.96], "O42": [5.89, 10.27, 3.75], "O43": [2.76, 7.3, 4.4], "O44": [5.35, 11.64, 11.32], "O45": [9.19, 6.81, 5.99], "O46": [11.1, 11.71, 11.49], "O47": [2.26, 4.69, 4.49], "O48": [6.73, 4.58, 8.16], "O49": [2.59, 4.38, 7.09], "O50": [1.54, 11.88, 5.49], "O51": [7.61, 9.15, 2.22], "O52": [3.8, 2.08, 2.99], "O53": [6.28, 2.6, 3.87], "O54": [11.81, 1.99, 10.95], "O55": [10.29, 11.2, 2.79], "O56": [11.46, 3.49, 8.66], "O57": [3.84, 10.42, 5.31], "O58": [6.74, 5.4, 2.25], "O59": [1.11, 9.35, 10.81], "O60": [11.14, 1.33, 4.03], "O61": [2.44, 7.03, 6.97], "O62": [10.72, 1.42, 1.46], "O63": [1.68, 9.3, 5.96], "O64": [4.7, 5.42, 4.09], "O65": [1.8, 1.4, 8.53], "O66": [9.22, 4.8, 8.84], "O67": [4.54, 5.96, 8.07], "O68": [8.6, 1.27, 3.06], "O69": [7.46, 11.13, 0.4], "O70": [6.77, 7.05, 7.12], "O71": [10.57, 1.37, 6.57], "Si72": [7.89, 2.45, 3.93], "Si73": [8.23, 4.77, 2.11], "Si74": [3.82, 0.72, 2.11], "Si75": [6.12, 0.23, 0.39], "Si76": [1.97, 6.35, 1.17], "Si77": [8.0, 2.65, 11.69], "Si78": [2.95, 5.78, 7.85], "Si79": [3.76, 11.54, 11.54], "Si80": [0.41, 1.15, 5.37], "Si81": [2.25, 11.88, 8.77], "Si82": [7.95, 3.77, 8.85], "Si83": [1.83, 7.72, 5.65], "Si84": [2.46, 10.69, 6.08], "Si85": [10.61, 7.2, 6.61], "Si86": [1.05, 2.46, 9.49], "Si87": [10.56, 6.99, 1.92], "Si88": [4.66, 11.19, 4.19], "Si89": [10.52, 4.55, 7.9], "Si90": [2.54, 3.59, 5.66], "Si91": [7.95, 9.63, 0.71], "Si92": [9.93, 8.66, 9.0], "Si93": [10.43, 6.55, 10.97], "Si94": [10.15, 0.79, 2.86], "Si95": [11.5, 10.68, 10.33], "Si96": [10.6, 9.87, 1.92], "Si97": [6.05, 6.09, 3.54], "Si98": [10.74, 1.23, 11.89], "Si99": [1.75, 9.32, 0.18], "Si100": [3.17, 5.84, 3.8], "Si101": [6.7, 8.92, 3.54], "Si102": [7.73, 7.46, 10.43], "Si103": [1.66, 4.98, 10.49], "Si104": [4.8, 2.09, 4.31], "Si105": [9.32, 2.41, 6.65], "Si106": [7.63, 7.13, 5.74], "Si107": [6.13, 6.09, 8.27], "P108": [5.39, 0.44, 1.81]}}, "gap_in_hse06_ev": 7.47, "gap_in_r2scan_ev": 6.37, "levels": [{"charges": "+1/0", "above_valence_edge_in_hse06_ev": 2.93, "below_conduction_edge_in_hse06_ev": 4.54, "above_valence_edge_in_r2scan_ev": 1.97}, {"charges": "0/−1", "above_valence_edge_in_hse06_ev": 4.92, "below_conduction_edge_in_hse06_ev": 2.56, "above_valence_edge_in_r2scan_ev": 4.06}], "vertical_levels": [{"from_charge": "+1", "to_charge": "0", "above_valence_edge_in_hse06_ev": 5.21, "below_conduction_edge_in_hse06_ev": 2.26}, {"from_charge": "0", "to_charge": "+1", "above_valence_edge_in_hse06_ev": 1.08, "below_conduction_edge_in_hse06_ev": 6.39}, {"from_charge": "0", "to_charge": "−1", "above_valence_edge_in_hse06_ev": 5.98, "below_conduction_edge_in_hse06_ev": 1.49}, {"from_charge": "−1", "to_charge": "0", "above_valence_edge_in_hse06_ev": 3.85, "below_conduction_edge_in_hse06_ev": 3.62}], "u_by_charge_in_hse06_ev": {"0": 1.98}, "states_in_hse06": [{"charge": "+1", "unpaired_electrons": 0, "carriers": "on or beside the defect", "lowest_of_the_charges_tried_at_fermi_levels": "below 2.93 eV", "formation_energy_in_r2scan_ev": 5.28, "correction_included_in_hse06_ev": 0.5, "bonds_of_the_added_P": "O at 1.61, Si at 2.16, Si at 2.30 Å", "new_bonds_between_anions": ["O39–P108 at 1.61 Å"], "other_minima": [{"uncorrected_energy_over_this_in_hse06_ev": 1.02, "unpaired_electrons": 2}], "unpaired_electrons_tried_in_either_method": [0, 2], "starts": {"HSE06": 2, "r²SCAN": 16}, "largest_force_ev_per_angstrom": 0.034, "relaxed_positions_of_atoms_that_moved_over_0.15_angstrom": {"O1": [6.48, 6.38, 9.89], "O2": [2.33, 5.75, 9.31], "O4": [10.02, 8.42, 7.49], "O5": [5.64, 7.63, 3.53], "O6": [6.98, 5.84, 4.94], "O7": [0.31, 7.41, 5.44], "O8": [8.96, 6.05, 10.9], "O10": [2.03, 7.88, 0.48], "O13": [9.26, 9.8, 0.84], "O15": [2.03, 3.35, 10.25], "O16": [3.22, 0.78, 0.5], "O17": [8.97, 1.65, 11.74], "O18": [7.72, 3.46, 10.37], "O19": [2.33, 5.39, -0.09], "O20": [8.25, 8.23, 9.54], "O21": [5.14, 0.64, 4.71], "O22": [0.52, 9.93, 1.16], "O23": [10.03, 10.06, 9.54], "O25": [4.35, 11.52, 2.51], "O27": [7.46, 8.41, 5.23], "O29": [8.4, 4.12, 0.83], "O30": [3.14, 6.13, 2.21], "O31": [2.68, -0.17, 10.1], "O32": [2.98, 11.34, 7.39], "O33": [11.58, 5.36, 10.92], "O34": [10.5, 7.42, 0.36], "O36": [7.53, 7.79, 12.04], "O37": [2.88, 10.28, 0.03], "O38": [9.4, 6.08, 2.34], "O39": [6.55, 2.36, 12.37], "O41": [0.75, 11.11, 8.75], "O42": [6.15, 10.26, 3.93], "O44": [5.17, 11.19, 10.94], "O45": [9.24, 6.62, 5.85], "O46": [10.92, 11.73, 11.26], "O48": [6.61, 4.33, 8.2], "O50": [1.49, 11.86, 5.33], "O51": [7.72, 8.71, 2.55], "O52": [3.96, 2.1, 2.83], "O54": [11.42, 2.1, 10.9], "O56": [11.4, 3.66, 8.74], "O57": [3.79, 10.62, 4.96], "O58": [6.79, 5.5, 2.37], "O59": [0.97, 9.37, 10.67], "O63": [1.89, 9.33, 6.02], "O65": [1.53, 1.43, 8.52], "O66": [9.1, 4.86, 8.6], "O69": [6.68, 10.17, 0.64], "O70": [6.98, 6.83, 7.35], "Si73": [8.3, 4.92, 2.24], "Si74": [4.17, 0.88, 1.8], "Si75": [5.97, -0.58, 0.04], "Si77": [8.0, 2.94, 11.83], "Si79": [3.6, 11.5, 11.36], "Si81": [2.12, 11.93, 8.61], "Si84": [2.52, 10.79, 5.93], "Si86": [0.87, 2.49, 9.54], "Si88": [4.91, 11.25, 4.03], "Si91": [7.82, 9.07, 1.0], "Si92": [9.75, 8.57, 9.06], "Si95": [11.38, 10.68, 10.14], "Si98": [10.52, 1.19, 11.87], "Si99": [1.55, 9.35, 0.07], "Si101": [6.73, 8.78, 3.83], "Si102": [7.75, 7.09, 10.59], "Si103": [1.78, 4.91, 10.56], "Si106": [7.67, 6.94, 5.89], "Si107": [6.14, 5.88, 8.36], "P108": [6.4, 1.15, 1.27]}}, {"charge": "0", "unpaired_electrons": 1, "carriers": "on or beside the defect", "lowest_of_the_charges_tried_at_fermi_levels": "above 2.93 eV and below 4.92 eV", "formation_energy_in_r2scan_ev": 7.25, "bonds_of_the_added_P": "Si at 2.15, Si at 2.20 Å", "atoms_with_most_spin": [{"atom": "P108", "spin": 0.76}], "unpaired_electrons_tried_in_either_method": [1], "starts": {"HSE06": 1, "r²SCAN": 13}, "largest_force_ev_per_angstrom": 0.032, "relaxed_positions_of_atoms_that_moved_over_0.15_angstrom": {"O2": [2.36, 5.9, 9.37], "O21": [4.95, 0.59, 5.01], "O27": [7.59, 8.52, 4.79], "O28": [10.27, 8.35, 2.65], "O29": [7.93, 3.71, 0.77], "O31": [2.63, -0.16, 10.4], "O32": [2.98, 11.11, 7.73], "O36": [7.46, 8.23, 11.73], "O38": [9.26, 5.86, 1.97], "O39": [6.75, 1.46, 11.55], "O42": [5.89, 10.26, 3.95], "O44": [5.2, 11.53, 11.22], "O51": [7.41, 9.39, 2.1], "O57": [3.87, 10.42, 5.47], "O60": [11.26, 1.23, 4.03], "O69": [7.45, 10.9, -0.26], "Si73": [8.1, 4.71, 2.03], "Si75": [6.18, 0.07, 0.01], "Si77": [7.91, 2.6, 11.56], "Si84": [2.5, 10.71, 6.23], "Si88": [4.67, 11.21, 4.35], "Si91": [7.88, 9.57, 0.55], "P108": [6.08, 0.35, 2.14]}}, {"charge": "−1", "unpaired_electrons": 0, "lowest_of_the_charges_tried_at_fermi_levels": "above 4.92 eV", "formation_energy_in_r2scan_ev": 11.31, "correction_included_in_hse06_ev": 0.34, "bonds_of_the_added_P": "Si at 2.09, Si at 2.13 Å", "unpaired_electrons_tried_in_either_method": [0], "starts": {"HSE06": 1, "r²SCAN": 8}, "largest_force_ev_per_angstrom": 0.024, "relaxed_positions_of_atoms_that_moved_over_0.15_angstrom": {"O2": [2.4, 5.91, 9.39], "O8": [8.87, 6.25, 10.86], "O12": [8.43, 3.78, 3.25], "O14": [0.49, 6.07, 1.99], "O16": [3.05, 0.7, 0.87], "O18": [7.6, 3.49, 10.23], "O21": [4.97, 0.6, 5.05], "O22": [0.62, 9.72, 1.35], "O26": [10.15, 3.85, 6.47], "O27": [7.65, 8.48, 4.78], "O28": [10.26, 8.32, 2.65], "O29": [7.83, 3.73, 0.7], "O30": [3.01, 6.01, 2.28], "O31": [2.65, -0.19, 10.42], "O32": [3.03, 11.11, 7.72], "O36": [7.46, 8.22, 11.73], "O37": [2.98, 10.19, 0.17], "O38": [9.24, 5.82, 1.93], "O39": [6.82, 1.37, 11.33], "O42": [5.95, 10.24, 4.04], "O44": [5.21, 11.51, 11.25], "O48": [6.77, 4.56, 8.0], "O50": [1.64, 11.91, 5.63], "O51": [7.44, 9.33, 2.11], "O52": [3.76, 2.07, 3.18], "O53": [6.26, 2.7, 4.13], "O60": [11.31, 1.2, 4.02], "O63": [1.73, 9.34, 6.11], "O66": [9.24, 4.86, 8.68], "O68": [8.74, 1.26, 3.21], "O69": [7.44, 10.9, -0.25], "Si73": [8.05, 4.69, 1.98], "Si74": [4.01, 0.75, 2.21], "Si75": [6.19, 0.1, 0.07], "Si77": [7.88, 2.57, 11.51], "Si79": [3.67, 11.53, 11.67], "Si84": [2.55, 10.72, 6.22], "Si87": [10.43, 6.91, 1.83], "Si91": [7.87, 9.59, 0.57], "P108": [6.13, 0.57, 2.1]}}], "notes_on_the_results": {"warnings": ["HSE06 often shares a hole between two O in silica, as at five of our six sites of Al there, where spin resonance finds it on one."]}}